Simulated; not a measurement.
{"formula": "TiB", "space_group": "Pnma", "property": "shifts of the vibrations at Γ with pressure", "method": {"name": "harmonic modes at Γ, from force constants by perturbation theory in r²SCAN, in cells with 2% less and more volume, with the shape and atoms relaxed", "program": "The DFT code, with our own scripts for the modes and their slopes", "known_error": "In our only test on a metal, Sb, the slope was nearly twice the measured one, while in 14 insulators without moments, half of 62 measured slopes, all under 10 cm⁻¹ per GPa, were met within 0.4."}, "notes": ["A Grüneisen parameter is −d ln ν/d ln V, and a slope is that times the frequency over the bulk modulus, both at zero pressure and 0 K.", "In our tests, two codes' Grüneisen parameters differed by up to 0.15 for lines above 170 cm⁻¹, and mostly by up to 0.4 for those from 90 to 150, and none under 90 was compared.", "The k-points can move a metal's low modes far: in our tests a denser mesh raised one by half in one metal, and made a large imaginary one real in another."], "caution": "Some of these results are doubtful; see the notes after them.", "values": {"highest_mode_slope_cm-1_per_GPa": 4.0, "highest_mode_gruneisen_parameter": 1.1, "least_gruneisen_parameter_of_modes_from_50_cm-1": 1.04, "modes": [{"frequency_cm-1": 255, "symmetry": "B1u", "allowed_in": "infrared", "gruneisen_parameter": 1.25, "slope_cm-1_per_GPa": 1.5, "kinetic_energy_and_motion": "Ti 90%"}, {"frequency_cm-1": 268, "symmetry": "B3u", "allowed_in": "infrared", "gruneisen_parameter": 1.04, "slope_cm-1_per_GPa": 1.3, "kinetic_energy_and_motion": "Ti 85%"}, {"frequency_cm-1": 269, "symmetry": "Ag", "allowed_in": "Raman", "gruneisen_parameter": 1.39, "slope_cm-1_per_GPa": 1.7, "kinetic_energy_and_motion": "Ti 99%"}, {"frequency_cm-1": 281, "symmetry": "B3g", "allowed_in": "Raman", "gruneisen_parameter": 1.2, "slope_cm-1_per_GPa": 1.6, "kinetic_energy_and_motion": "Ti 100%"}, {"frequency_cm-1": 291, "symmetry": "Au", "allowed_in": "neither Raman nor infrared", "gruneisen_parameter": 1.14, "slope_cm-1_per_GPa": 1.6, "kinetic_energy_and_motion": "Ti 100%"}, {"frequency_cm-1": 302, "symmetry": "B2g", "allowed_in": "Raman", "gruneisen_parameter": 1.79, "slope_cm-1_per_GPa": 2.5, "kinetic_energy_and_motion": "Ti 99%"}, {"frequency_cm-1": 312, "symmetry": "B1g", "allowed_in": "Raman", "gruneisen_parameter": 1.2, "slope_cm-1_per_GPa": 1.7, "kinetic_energy_and_motion": "Ti 99%"}, {"frequency_cm-1": 318, "symmetry": "Ag", "allowed_in": "Raman", "gruneisen_parameter": 1.56, "slope_cm-1_per_GPa": 2.3, "kinetic_energy_and_motion": "Ti 100%"}, {"frequency_cm-1": 350, "symmetry": "B2g", "allowed_in": "Raman", "gruneisen_parameter": 1.52, "slope_cm-1_per_GPa": 2.5, "kinetic_energy_and_motion": "Ti 98%"}, {"frequency_cm-1": 464, "symmetry": "Au", "allowed_in": "neither Raman nor infrared", "gruneisen_parameter": 1.27, "slope_cm-1_per_GPa": 2.7, "kinetic_energy_and_motion": "B 100%"}, {"frequency_cm-1": 471, "symmetry": "B3u", "allowed_in": "infrared", "gruneisen_parameter": 1.7, "slope_cm-1_per_GPa": 3.7, "kinetic_energy_and_motion": "B 89%"}, {"frequency_cm-1": 498, "symmetry": "B1u", "allowed_in": "infrared", "gruneisen_parameter": 1.61, "slope_cm-1_per_GPa": 3.7, "kinetic_energy_and_motion": "B 75%, Ti 25%"}, {"frequency_cm-1": 510, "symmetry": "B2u", "allowed_in": "infrared", "gruneisen_parameter": 1.28, "slope_cm-1_per_GPa": 3.0, "kinetic_energy_and_motion": "B 82%, Ti 18%"}, {"frequency_cm-1": 546, "symmetry": "B3u", "allowed_in": "infrared", "gruneisen_parameter": 1.55, "slope_cm-1_per_GPa": 3.9, "kinetic_energy_and_motion": "B 78%, Ti 22%"}, {"frequency_cm-1": 570, "symmetry": "B1u", "allowed_in": "infrared", "gruneisen_parameter": 1.35, "slope_cm-1_per_GPa": 3.6, "kinetic_energy_and_motion": "B 96%"}, {"frequency_cm-1": 579, "symmetry": "Ag", "allowed_in": "Raman", "gruneisen_parameter": 1.24, "slope_cm-1_per_GPa": 3.4, "kinetic_energy_and_motion": "B 99%"}, {"frequency_cm-1": 623, "symmetry": "B2g", "allowed_in": "Raman", "gruneisen_parameter": 1.14, "slope_cm-1_per_GPa": 3.3, "kinetic_energy_and_motion": "B 100%"}, {"frequency_cm-1": 642, "symmetry": "Ag", "allowed_in": "Raman", "gruneisen_parameter": 1.22, "slope_cm-1_per_GPa": 3.7, "kinetic_energy_and_motion": "B 100%; stretches B–B"}, {"frequency_cm-1": 644, "symmetry": "B2g", "allowed_in": "Raman", "gruneisen_parameter": 1.18, "slope_cm-1_per_GPa": 3.5, "kinetic_energy_and_motion": "B 98%; stretches B–B"}, {"frequency_cm-1": 755, "symmetry": "B1g", "allowed_in": "Raman", "gruneisen_parameter": 1.11, "slope_cm-1_per_GPa": 3.9, "kinetic_energy_and_motion": "B 99%; stretches B–B"}, {"frequency_cm-1": 774, "symmetry": "B3g", "allowed_in": "Raman", "gruneisen_parameter": 1.1, "slope_cm-1_per_GPa": 4.0, "kinetic_energy_and_motion": "B 100%; stretches B–B"}], "bulk_modulus_GPa": 215, "percent_change_of_axes_for_1_percent_of_volume": {"a": 0.33, "b": 0.3, "c": 0.37}}, "structure": {"cell": {"a": 6.102, "b": 3.048, "c": 4.557}, "sites": [["Ti", "4c", 0.1776, 0.25, 0.1225], ["B", "4c", 0.0301, 0.25, 0.5995]], "relaxed_in": "r²SCAN", "starting_structure": "a measured one from the Crystallography Open Database"}, "ground_state": {"method": "r²SCAN", "program": "dft", "energy_above_hull_meV_per_atom": 0, "magnetic_order": "none"}, "notes_on_the_results": {"notes": ["If it's really a metal, free electrons largely hide the infrared lines.", "A separate calculation of its harmonic spectrum, by frozen waves, found no imaginary mode at its own wavevectors."]}, "run_times": {"this_property": ["r²SCAN relaxation in a fixed cell, 6 runs (8 atoms, 1,008 k-points): from 6 s (3 steps) to 14 s (4 steps) on 16 vCPUs, summing to 58 s.", "r²SCAN DFPT Γ-point phonons with their ground state, 3 runs (8 atoms, 1,008 k-points): 3.2 to 4.0 min each on 16 vCPUs, summing to 11 min.", "Together these used 3.2 vCPU-hours."]}}